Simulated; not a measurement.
{"formula": "Rb2LiCaBr5", "space_group": "Cmc2_1", "property": "orbital make-up of the electronic states", "method": {"name": "r²SCAN+rVV10, with Löwdin's projections of the states", "program": "our DFT code", "known_error": "In our tests on 61 crystals, our DFT code and VASP agreed within 0.05 eV on a centre and 1 point on a share nine times in ten, but another choice of orbitals often changes a share by 10 to 60% of itself, and typically moves a centre by 0.1 eV, or by 0.3 for an early metal's d and 0.7 for a metal's p."}, "notes": ["Our DFT code projects the states on free atoms' orbitals, made orthogonal by Löwdin's method, and our own script averages over energy, so counts and shares are approximate.", "A shell's centre is the mean energy of the middle 80% of its filled states, over all its element's atoms, and its marks are the means around their 10% and 90% points. Its count includes its share of the bonds, so a formally empty shell has one too.", "Energies are from the valence-band top, and states are counted down to −17 eV. A shell may have gaps between its marks, so its centre is a mean and needn't be a level. Weight in a distant band can pull a mark far out, and the centre too.", "The shares of the highest filled and the lowest empty state are means over any states that are degenerate with them. Those within 0.3 eV can differ, since a flatter band nearby can outweigh that state.", "The rest of the states lies in shells that aren't named, such as most elements' outer s, or in no orbital, as between the atoms. Most metals' empty p shells aren't projected on, so their neighbours' counts and shares take in part of that weight.", "The empty d shell of Ca is projected on for the shares, and not for the counts.", "The d shell of Ca is wide enough to take in part of the neighbours' states, so its weight in the filled states can be too high.", "These states are calculated without spin–orbit coupling, which would split Br 4p and Rb 4p.", "The remaining notes are on the crystal's structure and ground state.", "The gap of a halide in r²SCAN+rVV10 is typically 25 to 35% too narrow, by our tests."], "structure": {"cell": {"a": 4.388, "b": 19.257, "c": 13.742}, "sites": [["Rb", "4a", 0, 0.108, 0], ["Rb", "4a", 0, 0.1282, 0.3687], ["Li", "4a", 0, 0.4468, 0.2434], ["Ca", "4a", 0, 0.2048, 0.6657], ["Br", "4a", 0, 0.055, 0.6501], ["Br", "4a", 0, 0.2883, 0.0258], ["Br", "4a", 0, 0.3117, 0.3071], ["Br", "4a", 0, 0.3509, 0.6813], ["Br", "4a", 0, 0.5017, 0.4023]], "relaxed_in": "r²SCAN+rVV10", "starting_structure": "a calculated one from the Alexandria database"}, "values": {"filled_shells": {"Rb 4p": {"electrons_per_atom": 6.0, "centre_eV": -8.87, "lower_mark_eV": -9.0, "upper_mark_eV": -8.8}, "Br 4p": {"electrons_per_atom": 5.8, "centre_eV": -1.06, "lower_mark_eV": -2.0, "upper_mark_eV": -0.3}}, "shares_within_0.3_eV_of_the_valence_band_top_percent": {"Br 4p": 98, "the rest": 2}, "shares_within_0.3_eV_of_the_conduction_band_bottom_percent": {"Ca 3d": 64, "Br 4p": 2, "the rest": 34}, "shares_of_the_highest_filled_state_percent": {"Br 4p": 99, "the rest": 1}, "shares_of_the_lowest_empty_state_percent": {"Ca 3d": 71, "Br 4p": 1, "the rest": 27}}, "ground_state": {"method": "r²SCAN+rVV10", "program": "our DFT code", "energy_above_hull_meV_per_atom": 9, "magnetic_order": "none"}, "notes_on_the_results": {"notes": ["The highest energy at which Rb 4p holds most of the states is −8.71 eV, and the next band begins 6.25 eV above that."]}, "run_times": {"this_property": ["Our DFT code, r²SCAN+rVV10 single point with density of states, 2 runs (18 atoms, 108 k-points, 676-point k-mesh for the density of states): 2.5 to 3.6 min each on 16 vCPUs (Intel Xeon).", "Of these, the runs added for the analysis of the shells (methods run: r²SCAN+rVV10) used 40 vCPU-minutes.", "Of these, the runs added for the analysis of the band edges (methods run: r²SCAN+rVV10) used 58 vCPU-minutes.", "A calculation may also rest on runs that weren't added for it."]}}